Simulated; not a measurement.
{"material": "TaSi₂ on 3C-SiC(001)", "family": "contacts to silicon carbide", "design": {"semiconductor": "3C-SiC", "face": "(001)", "contact": "TaSi2"}, "name": "TaSi₂ on 3C-SiC(001)", "semiconductor": "3C-SiC", "semiconductor_face": "(001)", "contact": "TaSi2", "contact_structure": "CrSi₂ type", "contact_space_group": "P6_222", "spin": "none, so any magnetic order is left out", "terminating_element": null, "segregated_element": null, "method": "Periodic cells of alternating semiconductor and contact, each with two interfaces and its own orientation of the contact, which takes the strain. The learned potential PET-MAD chose each cell's endings and arrangement. Our DFT code then relaxed all but the semiconductor's middle in r²SCAN (PAW, 480 eV). A barrier joins r²SCAN's Fermi level to the bulk's HSE06 band edges through the electrostatic potential in that middle, with spin–orbit coupling in the valence edge. It and the interface energy are means of the cell's two interfaces. The interface energy is against the bulk semiconductor and the strained contact, whose strain energy is the learned potential's, at the chemical potentials given, which are in the middle of any range that is left free, and against the pure element for any added atoms. That with no reservoir has each cell at the potentials that favour it least, of those that the two crystals allow. A relaxation has settled once its forces are under 0.12 eV/Å and the next step promises under 0.03 eV, or once they are under 0.35 eV/Å and two steps have gained under 0.03 eV.", "check_against_measurements": {"summary": "This method failed its comparison with measurements on such contacts. Against 8 published barriers of cleanly laid or reacted contacts on bare 6H-SiC, it was 0.39 eV off (root mean square), and 0.18 eV too high on average. Seven more, on oxygen-covered 3C-SiC, were 0.71 eV too low. Over all 15, the difference between two contacts was 0.51 eV off, which is worse than the 0.41 eV of predicting none, and had the right sign in only 12 of 23 pairs that differ by 0.2 eV or more. Most compounds, and interface energies, are unchecked. The calculated gaps are 0.11 to 0.14 eV under the measured ones in Hara's thesis (Kyoto University). So these values are this method's, and aren't known to be a real contact's.", "properties": {}}, "notes": ["with one cell, the barrier is that of the arrangement found, and another search could give a different one", "every interface is clean and at 0 K; the search lets the outer 3 to 4 Å of each crystal mix, which for a reactive metal can take up most or all of the contact, as that may be only 11 Å thick", "the search is short and can miss the lowest arrangement, and the barriers have no image lowering or band bending", "the k-mesh is shifted to leave out the zone's centre, so states at a band's very edge aren't sampled; a negative barrier means that the Fermi level lies in the band, and its size is rough", "VASP supplied the band edges' small steps from the k-mesh to the true extrema, and the spin–orbit shift"], "electron_barrier_eV": 0.26, "hole_barrier_eV": 1.96, "hse06_band_gap_eV": 2.22, "interface_energy_J_per_m2": 2.93, "interface_energy_with_no_reservoir_J_per_m2": 2.98, "values_are": "means over the cells", "cells_without_a_result": 0, "barrier_standard_error_eV": 0.27, "barrier_standard_error_is": "from the 0.27 eV by which such a contact's cells usually scatter", "chemical_potentials_against_the_elements_eV": {"Si": -0.35, "C": -0.37, "Ta": -0.69}, "cells": [{"contact_face": "(10-10)", "contact_strains_percent": [-3.4, -6.1], "area_angstrom2": 56.9, "formula": "C60Si97Ta19", "electron_barrier_eV": 0.26, "hole_barrier_eV": 1.96, "interface_energy_J_per_m2": 2.93, "rough_electron_barriers_at_the_semiconductors_upper_and_lower_faces_from_the_field_in_its_middle_eV": [0.34, 0.19], "k_mesh": [4, 4, 1], "largest_force_eV_per_angstrom": 0.07, "relaxation_settled": true, "thickest_mixed_layer_angstrom": 0.0, "contact_atoms": 50, "contact_atoms_over_3.6_angstrom_from_the_semiconductors": 34, "structure_from_the_learned_potential": {"lattice_angstrom": [[6.157, 0.0, 0.0], [0.0, 9.236, 0.0], [-0.782, -1.625, 36.097]], "species": ["Ta", "Ta", "Si", "Si", "Si", "Si", "Si", "Ta", "Ta", "Ta", "Ta", "Si", "Si", "Ta", "Si", "Si", "Si", "Si", "Si", "Si", "C", "C", "C", "C", "C", "C", "Si", "Si", "Si", "Si", "Si", "Si", "C", "C", "C", "C", "C", "C", "Si", "Si", "Si", "Si", "Si", "Si", "C", "C", "C", "C", "C", "C", "Si", "Si", "Si", "Si", "Si", "Si", "C", "C", "C", "C", "C", "C", "Si", "Si", "Si", "Si", "Si", "Si", "C", "C", "C", "C", "C", "C", "Si", "Si", "Si", "Si", "Si", "Si", "C", "C", "C", "C", "C", "C", "Si", "Si", "Si", "Si", "Si", "Si", "C", "C", "C", "C", "C", "C", "Si", "Si", "Si", "Si", "Si", "Si", "C", "C", "C", "C", "C", "C", "Si", "Si", "Si", "Si", "Si", "Si", "C", "C", "C", "C", "C", "C", "Si", "Si", "Si", "Si", "Si", "Si", "C", "C", "C", "C", "C", "C", "Si", "Si", "Si", "Si", "Si", "Si", "Ta", "Ta", "Si", "Si", "Si", "Si", "Si", "Si", "Ta", "Ta", "Ta", "Ta", "Si", "Si", "Si", "Si", "Si", "Si", "Ta", "Ta", "Si", "Si", "Si", "Si", "Si", "Si", "Ta", "Ta", "Ta", "Ta", "Si", "Si", "Si", "Si", "Si", "Si"], "cartesian_positions_angstrom": [[2.322, 7.042, -16.859], [2.331, 2.368, -16.854], [0.26, 5.767, -16.31], [4.43, 3.615, -16.286], [0.276, 1.166, -16.171], [4.395, 8.194, -16.102], [2.389, 0.06, -15.567], [0.325, 3.589, -14.948], [0.304, 8.072, -14.845], [4.4, 5.86, -14.825], [4.446, 1.276, -14.714], [2.819, 3.684, -14.619], [1.784, 5.896, -14.414], [1.586, 1.501, -13.594], [5.965, 6.137, -12.663], [5.852, 9.218, -12.526], [3.352, 9.237, -12.514], [3.29, 6.135, -12.509], [5.851, 3.116, -12.475], [3.478, 3.098, -12.399], [6.103, 7.661, -11.477], [3.086, 7.687, -11.473], [0.056, 1.536, -11.46], [0.0, 4.664, -11.433], [3.028, 1.543, -11.42], [3.102, 4.643, -11.398], [1.514, 7.698, -10.409], [1.538, 4.626, -10.368], [4.631, 1.536, -10.355], [4.611, 7.68, -10.334], [1.535, 1.544, -10.31], [4.642, 4.655, -10.304], [1.538, 6.173, -9.287], [1.53, 9.221, -9.279], [4.616, 9.238, -9.274], [4.631, 3.078, -9.268], [1.537, 3.091, -9.262], [4.614, 6.174, -9.227], [3.072, 9.233, -8.175], [3.082, 3.082, -8.17], [-0.001, 9.233, -8.169], [3.066, 6.167, -8.164], [0.009, 6.168, -8.164], [0.005, 3.083, -8.161], [3.076, 1.539, -7.09], [3.076, 4.621, -7.085], [0.002, 1.539, -7.085], [0.003, 4.624, -7.082], [3.074, 7.704, -7.079], [0.001, 7.702, -7.078], [4.618, 1.54, -5.992], [4.618, 4.621, -5.991], [1.54, 1.54, -5.989], [1.54, 4.619, -5.987], [4.617, 7.699, -5.987], [1.539, 7.701, -5.984], [1.539, 3.079, -4.902], [1.539, 6.158, -4.902], [1.54, 0.003, -4.9], [4.617, 3.08, -4.905], [4.617, 6.158, -4.902], [4.617, 0.002, -4.903], [3.079, 0.0, -3.81], [3.079, 3.079, -3.81], [3.079, 6.157, -3.81], [6.157, 0.0, -3.81], [6.157, 3.079, -3.81], [6.157, 6.157, -3.81], [3.079, 1.539, -2.721], [3.079, 4.618, -2.721], [3.079, 7.696, -2.721], [6.157, 1.539, -2.721], [6.157, 4.618, -2.721], [6.157, 7.696, -2.721], [4.618, 7.696, -1.633], [4.618, 1.539, -1.633], [4.618, 4.618, -1.633], [1.539, 7.696, -1.633], [1.539, 1.539, -1.633], [1.539, 4.618, -1.633], [4.618, 0.0, -0.544], [4.618, 3.079, -0.544], [4.618, 6.157, -0.544], [1.539, 0.0, -0.544], [1.539, 3.079, -0.544], [1.539, 6.157, -0.544], [0.0, 6.157, 0.544], [0.0, 0.0, 0.544], [0.0, 3.079, 0.544], [3.079, 6.157, 0.544], [3.079, 0.0, 0.544], [3.079, 3.079, 0.544], [0.0, 7.696, 1.633], [0.0, 1.539, 1.633], [0.0, 4.618, 1.633], [3.079, 7.696, 1.633], [3.079, 1.539, 1.633], [3.079, 4.618, 1.633], [1.539, 4.618, 2.721], [1.539, 7.696, 2.721], [1.539, 1.539, 2.721], [4.618, 4.618, 2.721], [4.618, 7.696, 2.721], [4.618, 1.539, 2.721], [1.539, 6.157, 3.81], [1.539, 0.0, 3.81], [1.539, 3.079, 3.81], [4.618, 6.157, 3.81], [4.618, 0.0, 3.81], [4.618, 3.079, 3.81], [3.078, 3.077, 4.898], [3.076, 6.145, 4.895], [3.074, 0.006, 4.895], [6.158, 3.077, 4.898], [6.163, 6.147, 4.895], [6.16, 0.008, 4.895], [0.022, 7.697, 5.974], [3.057, 7.691, 5.974], [0.01, 4.61, 6.002], [3.068, 1.543, 6.001], [6.141, 1.544, 6.002], [3.096, 4.608, 6.003], [4.618, 7.693, 6.996], [1.526, 1.539, 7.083], [1.554, 4.609, 7.082], [4.638, 4.59, 7.106], [4.599, 1.56, 7.105], [1.54, 7.691, 7.106], [4.662, 6.154, 8.095], [4.574, -0.004, 8.095], [1.54, 3.074, 8.128], [1.572, 6.122, 8.217], [1.506, 0.025, 8.218], [4.618, 3.074, 8.27], [6.041, 8.855, 9.129], [3.197, 6.53, 9.129], [3.118, 8.872, 9.203], [6.117, 6.512, 9.207], [0.075, 2.97, 9.343], [3.005, 3.18, 9.345], [1.583, 5.246, 10.685], [1.498, 0.897, 10.688], [3.6, 1.938, 11.475], [5.642, 4.215, 11.478], [5.633, 8.942, 11.524], [3.609, 6.441, 11.528], [1.542, 7.691, 11.834], [1.543, 3.074, 12.145], [3.587, 8.817, 12.914], [5.655, 6.563, 12.916], [3.619, 4.21, 12.976], [5.621, 1.936, 12.973], [1.532, 0.75, 13.65], [1.555, 5.4, 13.652], [3.606, 6.5, 14.337], [3.576, 1.861, 14.351], [5.636, 8.884, 14.333], [5.666, 4.287, 14.348], [1.541, 7.692, 15.008], [1.542, 3.075, 15.042], [3.599, 8.888, 15.676], [3.604, 4.284, 15.68], [5.644, 6.493, 15.675], [5.641, 1.863, 15.672], [1.544, 0.758, 16.358], [1.548, 5.392, 16.361], [3.61, 1.913, 17.112], [3.613, 6.544, 17.125], [5.633, 8.837, 17.114], [5.634, 4.232, 17.117], [1.548, 7.697, 17.932], [1.546, 3.075, 17.911], [3.617, 8.788, 18.603], [3.567, 4.192, 18.559], [5.685, 1.952, 18.52], [5.632, 6.599, 18.576]]}, "structure_relaxed_in_r2scan": {"lattice_angstrom": [[6.157, 0.0, 0.0], [0.0, 9.236, 0.0], [-0.733, -1.552, 36.251]], "species": ["Ta", "Ta", "Si", "Si", "Si", "Si", "Si", "Ta", "Ta", "Ta", "Ta", "Si", "Si", "Ta", "Si", "Si", "Si", "Si", "Si", "Si", "C", "C", "C", "C", "C", "C", "Si", "Si", "Si", "Si", "Si", "Si", "C", "C", "C", "C", "C", "C", "Si", "Si", "Si", "Si", "Si", "Si", "C", "C", "C", "C", "C", "C", "Si", "Si", "Si", "Si", "Si", "Si", "C", "C", "C", "C", "C", "C", "Si", "Si", "Si", "Si", "Si", "Si", "C", "C", "C", "C", "C", "C", "Si", "Si", "Si", "Si", "Si", "Si", "C", "C", "C", "C", "C", "C", "Si", "Si", "Si", "Si", "Si", "Si", "C", "C", "C", "C", "C", "C", "Si", "Si", "Si", "Si", "Si", "Si", "C", "C", "C", "C", "C", "C", "Si", "Si", "Si", "Si", "Si", "Si", "C", "C", "C", "C", "C", "C", "Si", "Si", "Si", "Si", "Si", "Si", "C", "C", "C", "C", "C", "C", "Si", "Si", "Si", "Si", "Si", "Si", "Ta", "Ta", "Si", "Si", "Si", "Si", "Si", "Si", "Ta", "Ta", "Ta", "Ta", "Si", "Si", "Si", "Si", "Si", "Si", "Ta", "Ta", "Si", "Si", "Si", "Si", "Si", "Si", "Ta", "Ta", "Ta", "Ta", "Si", "Si", "Si", "Si", "Si", "Si"], "cartesian_positions_angstrom": [[2.274, 6.945, -16.906], [2.308, 2.311, -16.901], [0.234, 5.645, -16.362], [4.395, 3.579, -16.319], [0.244, 1.064, -16.251], [4.347, 8.139, -16.188], [2.318, -0.03, -15.621], [0.322, 3.44, -15.01], [0.231, 8.025, -14.886], [4.38, 5.806, -14.833], [4.412, 1.171, -14.767], [2.786, 3.661, -14.636], [1.758, 5.852, -14.455], [1.612, 1.435, -13.622], [6.01, 6.15, -12.679], [5.871, 9.192, -12.536], [3.371, 9.229, -12.514], [3.25, 6.106, -12.514], [5.87, 3.147, -12.526], [3.49, 3.108, -12.455], [6.111, 7.654, -11.46], [3.096, 7.673, -11.478], [0.044, 1.537, -11.464], [0.004, 4.674, -11.439], [3.06, 1.545, -11.429], [3.09, 4.623, -11.393], [1.522, 7.694, -10.406], [1.53, 4.625, -10.364], [4.644, 1.537, -10.361], [4.615, 7.672, -10.331], [1.541, 1.546, -10.337], [4.643, 4.647, -10.315], [1.538, 6.171, -9.278], [1.538, 9.226, -9.284], [4.617, 9.235, -9.272], [4.633, 3.076, -9.267], [1.536, 3.084, -9.264], [4.612, 6.164, -9.225], [3.074, 9.233, -8.179], [3.08, 3.081, -8.177], [0.004, 9.232, -8.178], [3.066, 6.164, -8.167], [0.009, 6.166, -8.167], [0.008, 3.079, -8.167], [3.078, 1.538, -7.09], [3.076, 4.619, -7.084], [0.003, 1.536, -7.085], [0.004, 4.621, -7.082], [3.075, 7.701, -7.079], [0.002, 7.701, -7.078], [4.618, 1.538, -5.994], [4.618, 4.619, -5.993], [1.541, 1.539, -5.992], [1.54, 4.616, -5.989], [4.617, 7.698, -5.99], [1.539, 7.701, -5.987], [1.54, 3.077, -4.901], [1.54, 6.157, -4.902], [1.54, 0.002, -4.899], [4.618, 3.078, -4.904], [4.618, 6.157, -4.902], [4.618, 0.001, -4.902], [3.079, 0.0, -3.81], [3.079, 3.079, -3.81], [3.079, 6.157, -3.81], [6.157, 0.0, -3.81], [6.157, 3.079, -3.81], [6.157, 6.157, -3.81], [3.079, 1.539, -2.721], [3.079, 4.618, -2.721], [3.079, 7.696, -2.721], [6.157, 1.539, -2.721], [6.157, 4.618, -2.721], [6.157, 7.696, -2.721], [4.618, 7.696, -1.633], [4.618, 1.539, -1.633], [4.618, 4.618, -1.633], [1.539, 7.696, -1.633], [1.539, 1.539, -1.633], [1.539, 4.618, -1.633], [4.618, 0.0, -0.544], [4.618, 3.079, -0.544], [4.618, 6.157, -0.544], [1.539, 0.0, -0.544], [1.539, 3.079, -0.544], [1.539, 6.157, -0.544], [0.0, 6.157, 0.544], [0.0, 0.0, 0.544], [0.0, 3.079, 0.544], [3.079, 6.157, 0.544], [3.079, 0.0, 0.544], [3.079, 3.079, 0.544], [0.0, 7.696, 1.633], [0.0, 1.539, 1.633], [0.0, 4.618, 1.633], [3.079, 7.696, 1.633], [3.079, 1.539, 1.633], [3.079, 4.618, 1.633], [1.539, 4.618, 2.721], [1.539, 7.696, 2.721], [1.539, 1.539, 2.721], [4.618, 4.618, 2.721], [4.618, 7.696, 2.721], [4.618, 1.539, 2.721], [1.539, 6.157, 3.81], [1.539, 0.0, 3.81], [1.539, 3.079, 3.81], [4.618, 6.157, 3.81], [4.618, 0.0, 3.81], [4.618, 3.079, 3.81], [3.076, 3.079, 4.903], [3.077, 6.146, 4.9], [3.073, 0.007, 4.9], [6.16, 3.078, 4.903], [6.163, 6.15, 4.899], [6.159, 0.011, 4.9], [0.025, 7.7, 5.98], [3.054, 7.692, 5.98], [0.013, 4.615, 5.993], [3.065, 1.542, 5.993], [6.136, 1.544, 6.0], [3.099, 4.613, 6.0], [4.618, 7.696, 7.0], [1.524, 1.548, 7.082], [1.554, 4.608, 7.082], [4.647, 4.585, 7.109], [4.588, 1.571, 7.109], [1.539, 7.696, 7.122], [4.676, 6.149, 8.088], [4.56, 0.008, 8.087], [1.539, 3.078, 8.123], [1.574, 6.124, 8.226], [1.505, 0.033, 8.225], [4.617, 3.078, 8.265], [6.013, 8.868, 9.136], [3.223, 6.525, 9.136], [3.121, 8.858, 9.22], [6.114, 6.534, 9.222], [0.067, 2.894, 9.344], [3.01, 3.261, 9.345], [1.599, 5.241, 10.65], [1.48, 0.914, 10.648], [3.586, 1.929, 11.426], [5.65, 4.224, 11.424], [5.633, 8.94, 11.528], [3.602, 6.45, 11.529], [1.541, 7.698, 11.712], [1.54, 3.077, 12.126], [3.573, 8.817, 12.917], [5.667, 6.572, 12.913], [3.633, 4.205, 12.976], [5.605, 1.947, 12.98], [1.523, 0.75, 13.723], [1.559, 5.402, 13.725], [3.615, 6.488, 14.36], [3.572, 1.83, 14.388], [5.628, 8.899, 14.36], [5.666, 4.32, 14.389], [1.542, 7.694, 15.031], [1.542, 3.077, 15.067], [3.601, 8.9, 15.713], [3.607, 4.305, 15.68], [5.642, 6.48, 15.712], [5.63, 1.848, 15.68], [1.544, 0.762, 16.36], [1.541, 5.391, 16.368], [3.618, 1.914, 17.175], [3.61, 6.55, 17.174], [5.639, 8.836, 17.166], [5.621, 4.229, 17.151], [1.542, 7.681, 18.044], [1.549, 3.086, 17.983], [3.628, 8.772, 18.689], [3.578, 4.177, 18.66], [5.709, 1.961, 18.592], [5.633, 6.593, 18.668]]}}], "run_times": ["structure search with the learned potential PET-MAD (176 atoms): 1,086 s on 16 vCPUs (AMD EPYC).", "r²SCAN relaxation in our DFT code (176 atoms): 180 s on 16 vCPUs (AMD EPYC).", "r²SCAN single point in our DFT code (176 atoms): 358 s on 16 vCPUs (AMD EPYC)."]}